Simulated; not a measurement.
{"what": "Modifying a surface, as before an etch: added Br, on bare InP(110)", "coverage": "2 Br atoms in the cell, which is 1.4 per nm², or 1/3 for each (1×1) cell of the unreconstructed face", "series": "The coverage changes, through 2, 4, 6, 8, 12, 16, 18 and 24 in the cell.", "method": "Plane-wave PAW DFT in our DFT code, with a smooth cutoff centred on 570 eV, a Γ-centred 3×3 mesh, a dipole correction, and Gaussian smearing of 0.02 eV, extrapolated to zero. Slabs and gases were relaxed in r²SCAN+rVV10. RPBE, rev-vdW-DF2 and HSE06 are single points on the r²SCAN+rVV10 structures and lattice, and of those only rev-vdW-DF2 has dispersion. The cell keeps the untreated lattice, so a modified layer can be strained. Energies have no zero-point, thermal or spin–orbit terms, and none is a barrier. Each slab's energy had a search for lower electronic states, spin-polarised ones included (a lighter one in HSE06). Each gas is the lowest of a few shapes, in each functional's own lowest spin, which needn't be the measured ground state.", "starting_surface": "In₃₀P₃₀, over 147.0 Å². The slab was cut from the bulk crystal, with 5 atomic layers and a bare, relaxed back. The lowest 2 are held.", "search": "Basin hopping with short anneals, on the learned potentials PET-MAD-XS and PET-MAD-S (1.6), which have no spin, tried 5,118 structures, with the added atoms on the surface, in its bonds and beneath it. The lowest structures on like materials, at a neighbouring coverage (after a further search) and with other added elements were also tried here, first on a learned potential. The structure shown was missed by this coverage's own search, and found by a further search from a neighbouring coverage's lowest. The surface's own atoms could move, but none was added or lost. A structure didn't count if a molecule had come off, if two like added atoms had bonded, if one lay among the held atoms, or if it stood over 6 Å above the starting top. DFT calculated 17 of them and relaxed 7, with PET-MAD-S choosing the optimiser's steps. The lowest in this cell needn't be the real surface's form, nor one that it can reach.", "known_errors": "This kind's check against measurements passed for structures, and missed for energies and levels. In r²SCAN+rVV10, 25 bond lengths of adatoms on metals, Si and Ge were off by a mean 1.3% (0.03 Å), and the commonest site was right in all 30 layers, though for I on Ni(100) the lowest structure was a rebuilt one, and not the measured overlayer. It overbound H, O, Cl and I on metals by a mean 12% of the bond to the free atom (0.41 eV in 14 cases, against a mark of 8%), and by 28% in the four with a halogen. On those 14, rev-vdW-DF2 erred by 12% and RPBE by 5%. They take the lowest calculated coverage, which can be below the measured one. In r²SCAN+rVV10, eight changes of a work function, ionisation energy or electron affinity were off by a mean 38% (0.51 eV, against a mark of 25%), and 11 of 12 measured signs were right. The largest error was 87% (2.6 eV), for O on diamond, where the search found a rebuilt layer that the real surface needn't have. No binding energy was checked on a semiconductor. Against nine measured enthalpies of reactions among main-group gases, the bare electronic energies were off by a mean 2% (0.16 eV) in r²SCAN+rVV10, 8% in RPBE, 5% in rev-vdW-DF2 and 2% in HSE06. Against four of tungsten's fluorides, which also lack spin–orbit coupling, r²SCAN+rVV10 overbound by a mean 7% (0.9 eV). Removal energies haven't been checked against measurements, and aren't etch rates. They can jump by several eV between coverages, with how well the hole heals. Of about 1,600 whose remaining atoms another calculation also reached, a fifth were over 10% lower with the rest in its lowest known form. RPBE's removal energies can be far below the others'. In one test each on Si, TiN and HfO₂, relaxing the slabs in RPBE at its own volume raised them by 1, 5 and 19% (up to 0.65 eV), which closed under a fifth of that difference. A second search, twice as hard and from another seed, ended over 0.05 eV a cell above or below the first in 3 of 78 plain overlayers, and in 33 of 76 rebuilt layers. Those 33 differed by a median 3% of the mean reaction energy (0.04 eV), and four by over 10%. On the same structures and one k-point, VASP differed from our DFT code by a mean 0.7% in both 173 reaction energies (0.01 eV) and 100 removal energies (0.03 eV). Lower structures can still have been missed. A rebuilt layer's shift of levels depends on the structure that its search ended in, which all the methods share. In 76 such layers a second search moved it by a mean 22% (0.24 eV) in r²SCAN+rVV10, and by up to 2 eV, with a change of sign. It moved 78 plain overlayers' shifts by a mean 4%, and seven of those by 0.05 to 0.5 eV.", "lowest_structure_in_r²SCAN+rVV10": "Back bonds broken in the cell: 4. Added atoms that lie beneath a neighbour: 0. Atoms other than H, N, O, S and halogens that lie over 1.2 Å from the starting places that they best match: 1 In (up to 3.4 Å; 1 lifted by over 1.5 Å, and at most 1.7) and 1 P (up to 3.1 Å). New bonds among the surface's own atoms: 1 In–In, 2 P–P and 1 In–P.", "reaction_energies_eV (negative is downhill)": [{"reaction": "1/2 Br₂(g) → Br(surface)", "mean_from_the_starting_surface": {"r²SCAN+rVV10": -1.55, "RPBE": -1.19, "rev-vdW-DF2": -1.46, "HSE06": -1.32}, "methods_on_its_sign": "they agree"}, {"reaction": "Br(g) → Br(surface)", "mean_from_the_starting_surface": {"r²SCAN+rVV10": -2.72, "RPBE": -2.31, "rev-vdW-DF2": -2.71, "HSE06": -2.46}, "methods_on_its_sign": "they agree"}, {"reaction": "HBr(g) → Br(surface) + 1/2 H₂(g)", "mean_from_the_starting_surface": {"r²SCAN+rVV10": -1.03, "RPBE": -0.72, "rev-vdW-DF2": -1.02, "HSE06": -0.78}, "methods_on_its_sign": "they agree"}], "taking_off_an_atom": {"about": "The energy to take one atom of the surface into the gas, alone or with ligands from within 5 Å. PET-MAD-S ranked up to 12 unlike atoms that have enough within that reach, mostly with only their own and the nearest others, and DFT relaxed what the easiest of those left behind. That had no further search, so each value is an upper bound on its reaction's energy in this cell. A lone atom was taken from a modified site. Bonds and moves are net changes, since a like atom can drop into the hole. Only these products were tried.", "from_this_surface": [{"leaves_as": "InBr(g)", "its_unpaired_electrons_in_r²SCAN+rVV10": 0, "energy_eV": {"r²SCAN+rVV10": 2.83, "RPBE": 1.73, "rev-vdW-DF2": 2.26, "HSE06": 2.46}, "methods_on_the_sign": "they agree", "bonds_cut": {"In–P": 2, "In–Br": 1}, "its_ligands": "It had 1 of its 1 ligand already. For this product no atom was tried with its neighbours' ligands, which could cost less.", "atoms_tried": 1, "largest_move_of_the_rest_Å": 1.26}], "from_the_starting_surface": [{"leaves_as": "In(g)", "its_unpaired_electrons_in_r²SCAN+rVV10": 1, "energy_eV": {"r²SCAN+rVV10": 5.54, "RPBE": 4.17, "rev-vdW-DF2": 4.62, "HSE06": 5.3}, "methods_on_the_sign": "they agree", "bonds_cut": {"In–P": 3}, "net_bonds_gained_by_the_rest": {"P–P": 2, "In–P": -2}, "atoms_tried": 2, "largest_move_of_the_rest_Å": 1.55, "with_the_rest_in_its_lowest_known_form": {"about": "Another calculation reached a lower structure of the remaining atoms, by taking InO off the surface with added O (1 in the cell). Getting there from this one may take several hops, which weren't calculated.", "energy_eV": {"r²SCAN+rVV10": 5.02, "RPBE": 3.9, "rev-vdW-DF2": 4.41, "HSE06": 4.75}}}]}, "the_modified_layer": {"about": "All in r²SCAN+rVV10, as means over each group. For the surface's own atoms, two numbers are the values before and after the modification. Bonds are judged by distance. A back bond joins two of the starting surface's atoms, other than H and terminal groups, and counts as broken once it's 25% longer or another atom has gone into it. ICOHP (more negative for a stronger covalent bond, and not a bond energy) and the bond order ICOBI come from our DFT code's own, still provisional projection, and compare only between bonds of the same elements. Bader's charges are left out where their basins are in doubt. Löwdin's depend on the projection, and show only trends.", "added_atoms": [{"atoms": "1 Br, bonded to 2 In", "height_over_those_Å": 1.38, "Bader_charge_e": -0.54, "Löwdin_charge_e": -0.16, "Br–In": {"length_Å": 2.696, "range_Å": [2.67, 2.72], "ICOHP_eV": -3.38, "ICOBI": 0.55}}, {"atoms": "1 Br, bonded to 1 In", "height_over_those_Å": 2.16, "Bader_charge_e": -0.54, "Löwdin_charge_e": -0.28, "Br–In": {"length_Å": 2.489, "ICOHP_eV": -5.44, "ICOBI": 0.9}}], "lowest_and_highest_added_atom_over_the_starting_top_Å": [1.69, 3.2], "mean_distance_to_the_nearest_like_added_atom_Å": {"Br": 4.09}, "the_surface's_atoms": [{"atoms": "1 In, bonded to 1 Br of the added atoms", "rise_Å": 0.23, "Bader_charge_e": [0.87, 0.98], "change_of_Löwdin_charge_e": -0.07, "back_bonds_an_atom": {"before": 3.0, "kept": 3.0}, "kept_back_bonds": {"to": "P", "length_Å": [2.512, 2.549], "ICOHP_eV": [-4.89, -4.54], "ICOBI": [0.911, 0.817]}}, {"atoms": "1 lifted In, bonded to 2 Br of the added atoms", "rise_Å": 1.69, "Bader_charge_e": [0.87, 1.16], "change_of_Löwdin_charge_e": 0.07, "back_bonds_an_atom": {"before": 3.0, "kept": 1.0, "broken": 2.0, "new": {"P": 1.0}}, "kept_back_bonds": {"to": "P", "length_Å": [2.509, 2.597], "ICOHP_eV": [-5.07, -4.19], "ICOBI": [0.967, 0.79]}}], "broken_back_bonds_in_the_cell": 4}, "levels_eV": {"about": "The edges are the highest filled and lowest empty levels on the mesh, from the vacuum over the top face. The whole slab's are often states of its untreated back, so the upper half's take only levels with a third or more of their weight above about the starting slab's middle, and can jump by 1 eV or more as a level crosses that share. They are a thin slab's, which may be surface states, and aren't the bulk's ionisation energy or electron affinity.", "edges": {"r²SCAN+rVV10": {"before": {"whole_slab": [-5.41, -4.01], "upper_half": [-5.41, -4.01]}, "after": {"whole_slab": [-5.73, -4.48], "upper_half": [-5.73, -4.48]}}, "HSE06": {"before": {"whole_slab": [-5.6, -3.83], "upper_half": [-5.6, -3.83]}, "after": {"whole_slab": [-5.93, -4.32], "upper_half": [-5.93, -4.32]}}}, "rise_of_the_vacuum_level_over_the_held_atoms'_potential": {"r²SCAN+rVV10": 0.5, "RPBE": 0.5, "rev-vdW-DF2": 0.49, "HSE06": 0.53}}, "other_structures": {"others_that_r²SCAN+rVV10_relaxed_to_within_0.01_to_0.2_eV_a_cell": 1, "some_with_other_sites_or_bonds (which needn't be the next lowest)": [{"r²SCAN+rVV10_energy_above_this_one_eV_a_cell": 0.16, "added_atoms": "1 Br bonded to 1 In; 1 Br bonded to 1 P. Broken bonds of the surface's own: 0."}, {"r²SCAN+rVV10_energy_above_this_one_eV_a_cell": 0.22, "added_atoms": "1 Br bonded to 2 In; 1 Br bonded to 3 In. Broken bonds of the surface's own: 1. New ones: 1."}]}, "structure": {"about": "Relaxed in r²SCAN+rVV10, in Cartesian Å, and without its 36 deepest atoms.", "cell": [[12.486, 0.0, 0.0], [0.0, 11.772, 0.0], [0.0, 0.0, 28.0]], "added": ["Br 0.36 9.05 13.98", "Br 3.94 10.32 12.47"], "others": ["In 1.45 9.62 11.81", "P 6.27 7.62 10.80", "P 10.38 7.60 10.79", "P 6.27 1.71 10.79", "P 1.94 1.26 10.60", "P 2.00 7.44 10.50", "P 0.35 11.52 10.42", "In 4.26 0.23 10.36", "In 4.27 6.32 10.12", "In 8.31 6.35 10.09", "In 12.30 6.22 10.07", "In 8.45 0.81 9.89", "In 10.19 2.73 8.62", "In 6.15 2.98 8.58", "In 10.49 8.92 8.57", "In 1.95 2.79 8.57", "P 8.40 10.38 8.54", "In 6.32 8.88 8.54", "P 12.31 4.24 8.53", "P 4.01 4.39 8.53", "P 0.16 10.37 8.49", "P 8.26 4.45 8.45", "P 4.22 10.30 8.44", "In 2.16 8.81 8.30"]}, "beyond_DFT": {"method": "The RPA is exact exchange and the random-phase approximation's correlation on PBEsol's orbitals, in our DFT code, as single points without spin on the r²SCAN+rVV10 structures, and rSE adds renormalised single excitations. The slabs have one shifted k-point, or 2×2 where that needed a large correction, and 10 Å or more of vacuum, and the response a cutoff of 200 eV, with our DFT code's own corrections for the mesh and that cutoff. A 2×2 mesh moved three such energies by at most 2%, and six with large corrections by 1 to 22% (about 0.02 eV at most). 400 eV moved three on Si(100) by about 1%. These values haven't been checked against measurements.", "k_mesh": "2×2", "reaction": "1/2 Br₂(g) → Br(surface)", "mean_from_the_starting_surface_eV": {"RPA": -1.35, "RPA+rSE": -1.46}}, "run_times": ["r²SCAN+rVV10 relaxation of the starting surface in our DFT code, with other functionals' single points (60 atoms): 1,436 s on 16 vCPUs (AMD EPYC 9755).", "r²SCAN+rVV10 relaxations of a gas in our DFT code, with other functionals' single points, 6 runs (1 to 2 atoms): 29 to 830 s each on 8 vCPUs (AMD EPYC, Intel Xeon).", "relaxations with the treatment undone, on the learned potential PET-MAD-S (1.6): 24 s on 16 vCPUs (AMD EPYC 9755).", "r²SCAN+rVV10 relaxations of the surfaces that products leave behind, in our DFT code, with other functionals' single points, 2 runs (59 to 60 atoms): 2,861 to 3,367 s each on 16 vCPUs (AMD EPYC, Intel Xeon 6975P-C).", "HSE06 single points in our DFT code, from r²SCAN+rVV10's states (59 atoms): 3,872 s on 32 vCPUs (AMD EPYC 9755).", "basin hopping on the learned potentials PET-MAD-XS and PET-MAD-S (1.6), 3 runs (62 atoms): 544 to 818 s each on 16 vCPUs (AMD EPYC, Intel Xeon).", "r²SCAN+rVV10 relaxations of a coverage's candidates in our DFT code, with other functionals' single points, 2 runs (62 atoms): 1,075 to 4,035 s each on 16 vCPUs (Intel Xeon, Intel Xeon 6975P-C).", "relaxations with a learned potential, and not DFT, 4 runs (62 atoms): 1 to 2 s each on one shared H100.", "HSE06 single points in our DFT code, from r²SCAN+rVV10's states (62 atoms): 80 s on one H100.", "the RPA on PBEsol's orbitals, in our DFT code, 5 runs (2 to 62 atoms): 18 to 350 s each on one H100."]}